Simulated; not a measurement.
{"formula": "BaBiPtO6", "space_group": "P312", "property": "magnetic ground state among collinear orders", "method": {"name": "r²SCAN", "program": "dft", "known_error": "On oxides and halides that come out as metals without a U in our tests, it told rightly whether a magnet has a net moment or is an antiferromagnet in 25 of 44, and gave moments to 32 of 38 that have no magnetic order. Its competing phases and elements may have used one too. Put on one zero, their energies agreed within 0.13 meV per atom in nine of ten, but about one magnetic run in fifty ended in another state."}, "notes": ["The moments are spins alone, and a site's is that within a sphere whose radius is about 0.4 of its atom's shortest bond.", "The values with spin–orbit coupling rest on a further run, with no atom moved and the spins started along c. All the others leave it out.", "Without a U, r²SCAN can turn an insulating oxide or halide with moments into a metal.", "The magnetic orders were compared without spin–orbit coupling, which is strong on Pt, and can change which is lowest.", "r²SCAN can give a metal moments that are too large, or that the real one lacks, and can choose the wrong order."], "caution": "Some of these results are doubtful; see the notes after them.", "structure": {"cell": {"a": 5.445, "c": 5.769}, "sites": [["Ba", "1a", 0, 0, 0], ["Bi", "1d", "1/3", "2/3", 0.5], ["Pt", "1f", "2/3", "1/3", 0.5], ["O", "6l", 0.383, 0.0227, 0.694]], "relaxed_in": "r²SCAN", "starting_structure": "a calculated one from the Alexandria database"}, "values": {"magnetic_order": "ferromagnetic", "kind_of_order_is_decided_in_this_method": true, "net_moment_μB_per_formula_unit": 1.0, "magnetisation_T": 0.079, "site_moments_μB": {"Pt": 0.31, "O": 0.09}, "spin_polarisation_at_fermi_level_percent": -100, "whole_band_gap_of_the_insulating_spin_eV": 1.99, "with_spin_orbit": {"sizes_of_spin_moments_μB": {"Pt": 0.25}, "net_spin_moment_μB_per_formula_unit": 0.78}, "without_it_on_the_same_k_points": {"sizes_of_spin_moments_μB": {"Pt": 0.31}, "net_spin_moment_μB_per_formula_unit": 1.0}, "list_of_orders": [{"order": "parallel spins", "energy_meV_per_magnetic_atom": 0}, {"order": "spins opposed in none of the Pt–Pt pairs at 5.45 Å and all at 5.77 Å", "energy_meV_per_magnetic_atom": 4.0}, {"order": "spins opposed in 1/3 of the Pt–Pt pairs at 5.45 Å and none at 5.77 Å", "energy_meV_per_magnetic_atom": 23}, {"order": "spins opposed in 2/3 of the Pt–Pt pairs at 5.45 Å and all at 5.77 Å (0.2 μB on Pt)", "energy_meV_per_magnetic_atom": 29}]}, "ground_state": {"method": "r²SCAN", "program": "dft", "energy_above_hull_meV_per_atom": 42}, "notes_on_the_results": {"notes": ["By their coarse meshes of k-points, the list's energies can be several meV off.", "The polarisation is averaged over about 0.1 eV, and is negative since it favours the minority spin.", "In a separate calculation of its elastic constants at 0 K, a strain lowered the structure's energy, so it came out mechanically unstable. These values are for it undistorted.", "No state is clearly lower than this one, of those found from eight collinear starts. The list's distances and energies, per Pt, are from rougher runs with fewer k-points, on the structure relaxed from parallel spins. With the full k-points, and relaxed only where that promised a gain, the best other state lies 4.6 meV per Pt higher. The list leaves out further states, from +30 up.", "The Pt ions lie on a symmetry axis and, by a rough count from the net moment, may have their d level partly filled. Uniform strains that split it led to no clearly lower state, but no run started from a Jahn–Teller distortion that alternates from ion to ion. So r²SCAN could have missed a gap that needs such a distortion, or an order of the orbitals or charges.", "It is a half-metal, with its gap in the majority spin."]}}